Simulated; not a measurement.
{"formula": "Ba2Pd2Ge", "space_group": "Fdd2", "property": "Bader charges", "method": {"name": "r²SCAN, with Bader's analysis of the density", "program": "our DFT code", "known_error": "In our tests on over 100 crystals, our DFT code's and VASP's mean charges of an element differed by 0.01 e in the median, and by about 0.3 e at most, in perchlorates, where our DFT code's match a calculation with all the electrons."}, "notes": ["A Bader charge is not an oxidation state: in a salt it's usually smaller, and in an alloy it also counts how the atoms share the space.", "Our own script averages the atoms' charges, and gives any maximum of the density on a bond between two like atoms of a non-metal or metalloid to those atoms.", "Electrons between the atoms, as in an electride, count as an atom's unless the density has a maximum there."], "caution": "The crystal's structure or ground state is in some doubt; see the notes after the results.", "values": {"mean_charges_e": {"Ba": 1.17, "Pd": -0.85, "Ge": -0.64}, "mean_basin_volumes_Å3": {"Ba": 27.3, "Pd": 25.1, "Ge": 26.4}}, "structure": {"cell": {"a": 10.745, "b": 15.951, "c": 6.13}, "sites": [["Ba", "16b", 0.0816, 0.2012, 0], ["Pd", "16b", 0.0913, 0.1269, 0.4943], ["Ge", "8a", 0, 0, 0.2768]], "relaxed_in": "r²SCAN", "starting_structure": "a calculated one, made by putting other elements into a structure from the Materials Project or the Crystallography Open Database and relaxing it with the learned potential PET-OMat"}, "ground_state": {"method": "r²SCAN", "program": "our DFT code", "energy_above_hull_meV_per_atom": 19, "magnetic_order": "none"}, "notes_on_the_results": {"notes": ["The remaining notes are on the crystal's structure and ground state.", "The ground state's bands, in r²SCAN, touch or overlap only slightly, and that functional can close a real gap."]}, "run_times": {"this_property": ["Our DFT code, r²SCAN single point with Bader charges (10 atoms, 375 k-points): 72 s on 4 vCPUs (AMD EPYC)."]}}